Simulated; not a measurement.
{"formula": "C7H10CuF6NS2", "space_group": "C2/c", "property": "Bader charges", "method": {"name": "r²SCAN+rVV10, with Bader's analysis of the density", "program": "our DFT code", "known_error": "In our tests on over 100 crystals, our DFT code's and VASP's mean charges of an element differed by 0.01 e in the median, and by about 0.3 e at most, in perchlorates, where our DFT code's match a calculation with all the electrons."}, "notes": ["Sites are numbered by element in the order of the structure's list, and are given only where an element's atoms differ by 0.05 e or more.", "A Bader charge is not an oxidation state: in a salt it's usually smaller, and in an alloy it also counts how the atoms share the space.", "Our own script averages the atoms' charges, and gives any maximum of the density on a bond between two like atoms of a non-metal or metalloid to those atoms.", "The remaining notes are on the crystal's structure and ground state.", "r²SCAN+rVV10 puts Cu's and Ag's filled d levels too high, so such a compound's gap is typically 0.6 to 1.1 eV too narrow, and can close."], "structure": {"cell": {"a": 14.485, "b": 10.441, "c": 8.312, "beta": 113.96}, "sites": [["N", "4e", 0, 0.1896, 0.25], ["H", "8f", 0.043, 0.0345, 0.1436], ["H", "8f", 0.1132, 0.175, 0.1569], ["H", "8f", 0.1275, 0.0097, 0.4725], ["H", "8f", 0.1987, 0.1503, 0.4852], ["H", "8f", 0.2158, 0.0122, 0.377], ["Cu", "4e", 0, 0.5734, 0.25], ["C", "4e", 0, 0.315, 0.25], ["C", "8f", 0.0801, 0.1156, 0.2276], ["C", "8f", 0.0927, 0.2963, 0.7389], ["C", "8f", 0.16, 0.0697, 0.4017], ["S", "8f", 0.0887, 0.4097, 0.2184], ["F", "8f", 0.0484, 0.1926, 0.638], ["F", "8f", 0.1482, 0.2509, 0.902], ["F", "8f", 0.1602, 0.3388, 0.6759]], "relaxed_in": "r²SCAN+rVV10", "starting_structure": "a measured one from the Crystallography Open Database"}, "values": {"mean_charges_e": {"N": -1.27, "H": 0.04, "Cu": 0.74, "C": 0.61, "S": -0.03, "F": -0.68}, "charges_of_unlike_sites_e": {"H1": 0.05, "H2": 0.07, "H3": 0.01, "H4": 0.04, "H5": 0.04, "C1": 0.28, "C2": 0.34, "C3": 1.66, "C4": 0.0}, "mean_basin_volumes_Å3": {"N": 10.1, "H": 6.4, "Cu": 13.1, "C": 7.5, "S": 27.7, "F": 14.7}}, "ground_state": {"method": "r²SCAN+rVV10", "program": "our DFT code", "energy_above_hull_meV_per_atom": 305, "magnetic_order": "none"}, "notes_on_the_results": {"notes": ["The remaining notes are on the crystal's structure and ground state.", "Its volume ends 9% smaller than in the measured structure from which it began. The calculation leaves out thermal and zero-point expansion."]}, "run_times": {"this_property": ["Our DFT code, r²SCAN+rVV10 single point with Bader charges (54 atoms, 75 k-points): 23 s on 16 vCPUs (AMD EPYC)."]}}